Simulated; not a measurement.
{"formula": "SrFeO2", "space_group": "P4/mmm", "property": "Bader charges", "method": {"name": "r²SCAN+U (U = 2.5 eV on Fe), with Bader's analysis of the density", "program": "our DFT code", "known_error": "In our tests on over 100 crystals, our DFT code's and VASP's mean charges of an element differed by 0.01 e in the median, and by about 0.3 e at most, in perchlorates, where our DFT code's match a calculation with all the electrons."}, "notes": ["A Bader charge is not an oxidation state: in a salt it's usually smaller, and in an alloy it also counts how the atoms share the space.", "Our own script averages the atoms' charges, and gives any maximum of the density on a bond between two like atoms of a non-metal or metalloid to those atoms.", "The remaining notes are on the crystal's structure and ground state.", "In our tests on oxides, the gap in r²SCAN with a U missed measured ones by 0.5 eV on average, and was about as often too wide as too narrow.", "r²SCAN+U can choose the wrong magnetic order, or give one to a crystal that really has none."], "caution": "The crystal's structure or ground state is in some doubt; see the notes after the results.", "values": {"mean_charges_e": {"Sr": 1.57, "Fe": 1.25, "O": -1.41}, "mean_basin_volumes_Å3": {"Sr": 15.7, "Fe": 12.7, "O": 13.5}}, "structure": {"cell": {"a": 4.006, "c": 3.456}, "sites": [["Sr", "1a", 0, 0, 0], ["Fe", "1d", 0.5, 0.5, 0.5], ["O", "2e", 0, 0.5, 0.5]], "relaxed_in": "r²SCAN+U (U = 2.5 eV on Fe)", "starting_structure": "a measured one from the Crystallography Open Database"}, "ground_state": {"method": "r²SCAN+U", "program": "our DFT code", "energy_above_hull_meV_per_atom": 26, "magnetic_order": "antiferromagnetic"}, "notes_on_the_results": {"notes": ["The remaining notes are on the crystal's structure and ground state.", "The lowest calculated mixture of competing phases rests on the fitted energy of Fe, with which that metal's compounds are usually off by 0.1 eV for each of its atoms, and seldom by over 0.3. Alloys and other metal-rich compounds of Fe are left out in r²SCAN+U, and one of them might lower the mixture."]}, "run_times": {"this_property": ["Our DFT code, r²SCAN+U single point with Bader charges (8 atoms, 7×7×7 k-mesh, spin-polarised): 10 s on 4 vCPUs (AMD EPYC)."]}}